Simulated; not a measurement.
{"formula": "Lu6WO12", "space_group": "R-3", "property": "point defect", "of": {"defect": "interstitial H"}, "method": {"name": "HSE06 supercell at one k-point, with the atoms held where r²SCAN left them after a search in PBEsol, and corrected for its size", "program": "VASP 6.6.1, with our DFT code for the band gap and the permittivities, and pydefect 0.10.1 for the correction"}, "notes": ["Charges from +1 to −3 were calculated, in a supercell of 76 atoms whose images lie 9.6 Å apart. There, at one mean-value k-point, away from Γ, VASP relaxed 18 defect structures with PBEsol, and then, with r²SCAN, the best at each charge that the defect held. A relaxation stops, often at its first step in the second functional, once it is predicted to gain under 4 meV more in the first or 8 meV in the second, and that gain is counted. One that runs out of steps may have up to 50 meV left. The size correction (after Kumagai and Oba) uses a static permittivity of 18 to 27 by axis.", "Only its likeliest places were calculated, so a lower one may have been missed. Only the nearest neighbours are listed, so longer bonds may be left out.", "The remaining notes are on the crystal's structure and ground state.", "In a wide-gap oxide of Ti, V, Nb, Ta, Mo or W, the gap in r²SCAN is typically 0 to 15% below the measured edge of absorption, by our tests.", "With spin–orbit coupling a gap in r²SCAN is usually too narrow, so it needn't be nearer the real one than the gap without."], "caution": "Some of these results are doubtful; see the notes after them.", "values": {"host_band_gap_eV": 4.32, "stable_charges": [1, 0, -1], "transition_levels": [{"charges": "+1/0", "above_valence_band_eV": 3.46, "below_conduction_band_eV": 0.86}, {"charges": "0/-1", "above_valence_band_eV": 3.73, "below_conduction_band_eV": 0.59}]}, "structure": {"cell": {"a": 9.601, "c": 9.118}, "sites": [["Lu", "18f", 0.0395, 0.2535, 0.6422], ["W", "3a", 0, 0, 0], ["O", "18f", 0.0301, 0.2209, 0.3981], ["O", "18f", 0.0338, 0.1836, 0.8852]], "relaxed_in": "r²SCAN", "starting_structure": "a calculated one from the Alexandria database"}, "ground_state": {"method": "r²SCAN", "program": "our DFT code", "energy_above_hull_meV_per_atom": 0, "magnetic_order": "none"}, "notes_on_the_results": {"notes": ["VASP then ran HSE06 on three of the defect's structures and on the perfect cell, with the atoms held. Those are the states that were stable in r²SCAN or might become so, and the hybrid hasn't tested any other charge. The valence-band top is the perfect cell's highest level, moved by r²SCAN's step from its k-point to the true top, and the gap of 4.3 eV is HSE06's by our DFT code. These values leave out spin–orbit coupling, which narrows the ground state's gap by 0.24 eV.", "As the Fermi level rises through the gap, the defect's charge goes from +1 to 0, then −1. (+1/0) lies 3.46 eV above the valence-band top and 0.86 eV below the conduction-band bottom. (0/−1) lies 3.73 eV above the valence-band top and 0.59 eV below the conduction-band bottom.", "Counting from the valence-band top, the study from r²SCAN's energies, in the same gap, has (+1/0) at 3.29 eV; (0/−1) unsettled at 3.62 eV. That study's energy at a charge of 0 isn't plain r²SCAN's, whose self-interaction tends to spread a carrier. The trapped electron's energy is taken from its orbital, as calculated in the same structure without that carrier.", "At a charge of +1, it has 1 O at 0.99 Å. At a charge of 0, with one unpaired electron and 88% of the atoms' spin on one W, it has 1 O at 0.99 Å. At a charge of −1, it has 3 Lu at 2.06 Å and 3 O at 2.36 Å.", "With self-interaction taken out, the study in r²SCAN traps an electron 1.03 eV from the conduction-band bottom, at a charge of 0. Methods can differ by half an eV or more on such a carrier, even on one structure.", "In the study in r²SCAN, the last electron at a charge of −1 is bound hardly more deeply, if at all, than one that traps itself in the perfect crystal, which gains 0.81 eV with its self-interaction avoided. So it may belong or pass to the host, and that charge may not be stable. In such a compound of W, HSE06's gap may be too wide as well as too narrow, and the levels' depths err with it."], "on_the_method": {"known_error": "This sort of defect wasn't checked systematically, but donors' levels deeper than 0.1 eV were 0.3 eV from measured ones on average, and anion vacancies' 0.5 eV."}}, "run_times": {"this_property": ["Our DFT code, r²SCAN single point (19 atoms, 54 k-points): 7 s on 4 vCPUs (AMD EPYC 9R45).", "Our DFT code, HSE06 single point with band energies (19 atoms, 3×3×3 k-mesh, bands at 4 k-points): 88 s on 16 vCPUs (AMD EPYC).", "Our DFT code, r²SCAN single point with band energies (19 atoms, 100 k-points, bands at 4 k-points): 15 s on 4 vCPUs (AMD EPYC).", "Our DFT code, r²SCAN DFPT Γ-point phonons, permittivity and Born charges with their ground state (19 atoms, 54 k-points, further k-points of its own for the field's response): 4.3 min on 4 vCPUs (Intel Xeon Platinum 8488C).", "pydefect, finite-size charge corrections, 26 runs: 2 to 6 s each on 4 vCPUs, summing to 64 s.", "Its runs, timed or not, include those on the perfect crystal, and the semilocal search for the defect's structures."]}}